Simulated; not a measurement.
{"formula": "Sr3ScRhO6", "space_group": "R-3c", "property": "refractive index and optical absorption", "method": {"name": "r²SCAN by independent particles, moved to HSE06's gap, without excitons, local fields, phonons or spin–orbit coupling", "program": "dft", "known_error": "In our tests on 54 crystals with direct gaps over 1.2 eV, it missed the refractive index measured below the gap by 3% on average, while Abbe numbers were about a quarter too high, and absorption near the edge was often only half the measured."}, "notes": ["If this gap lies between the filled and the empty d levels of Rh, excitations within that shell can absorb light far below it.", "The onsets share the error of HSE06's gap. In our tests on 13 compounds of Ru, Rh or Os without moments, to which it gave under 2.3 eV, HSE06's gap was always wider than the measured one, by 0.35 eV on average.", "The remaining notes are on the crystal's structure and ground state.", "In our tests on compounds of Rh, Ir, Pd, Pt or Au with oxygen or a halogen, the gap in r²SCAN was typically 30 to 50% narrower than HSE06's, which may itself be too wide."], "structure": {"cell": {"a": 9.681, "c": 11.036}, "sites": [["Sr", "18e", 0.3695, 0, 0.25], ["Sc", "6a", 0, 0, 0.25], ["Rh", "6b", 0, 0, 0], ["O", "36f", 0.0206, 0.1733, 0.381]], "relaxed_in": "r²SCAN", "starting_structure": "a calculated one from the Materials Project"}, "values": {"refractive_index_at_long_wavelengths": 2.05, "electronic_permittivity": 4.19, "refractive_index_at_589_nm": 2.09, "refractive_index_at_589_nm_by_polarisation": {"across c": 2.04, "along c": 2.2}, "birefringence_at_long_wavelengths": 0.148, "birefringence_at_589_nm": 0.167, "abbe_number": 31, "onset_of_direct_absorption_at_1_per_μm_eV": 4.39, "onset_above_band_gap_eV": 0.18, "onset_of_direct_absorption_at_10_per_μm_eV": 4.53, "direct_absorption_at_589_nm_per_μm": 0, "efficiency_of_an_ideal_solar_cell_0.5_μm_thick_by_direct_absorption_percent": 0.0}, "ground_state": {"method": "r²SCAN", "program": "dft", "energy_above_hull_meV_per_atom": 0, "magnetic_order": "none"}, "notes_on_the_results": {"notes": ["Every transition is moved up by 1.48 eV, which makes the least direct gap 4.26 eV, as in HSE06. The band gap in HSE06 is 4.21 eV, and without phonons nothing is absorbed between the two.", "The transition across r²SCAN's least direct gap, at Γ, is forbidden or nearly so: its Kane energy 2|p|²/m is under 0.01 eV. The first transition at that point whose mean Kane energy is 1 eV or more lies 1.77 eV higher.", "The polarisations' onsets lie close together: their spread, from where one reaches 1 per μm to where all do, is 0.07 eV.", "Up to 11 eV, the mean ε₂, smoothed, has 5 peaks, of which the lowest in energy and the most prominent are 1.1 at 4.7 eV, 5.7 at 6.5 eV, 6.3 at 7.8 eV and 5.4 at 10.6 eV."]}, "run_times": {"this_property": ["HSE06 single point with band energies (22 atoms, 32 k-points, bands at 1 k-point): 62 s on 16 vCPUs (AMD EPYC).", "r²SCAN single point with independent-particle optics, 2 runs (22 atoms, 54 k-points): 13 s (1 k-point for the optics, 85 empty bands) and 13 min (115 empty bands) on 4 vCPUs (AMD EPYC).", "Together these used 68 vCPU-minutes."]}}